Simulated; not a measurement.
{"formula": "NOClF4", "space_group": "I4cm", "property": "band gap", "method": {"name": "HSE06, without phonons or spin–orbit coupling, but for the values that name the coupling", "program": "dft", "known_error": ""}, "notes": ["Coordinates of k are in the reciprocal axes of the conventional cell."], "structure": {"cell": {"a": 6.019, "c": 10.552}, "sites": [["N", "4a", 0, 0, 0], ["Cl", "4b", 0.5, 0, 0.1707], ["O", "4a", 0, 0, 0.3979], ["F", "8c", 0.1444, 0.6444, 0.287], ["F", "8c", 0.1591, 0.6591, 0.0449]], "relaxed_in": "r²SCAN+rVV10", "starting_structure": "a calculated one from the Materials Project"}, "values": {"band_gap_eV": 3.94, "gap_type": "direct", "valence_top_at": "zone-boundary point k = (0.5, 0.5, 0)", "conduction_bottom_at": "zone-boundary point k = (0.5, 0.5, 0)", "least_direct_gap_eV": 3.94, "band_gap_with_spin_orbit_eV": 3.94}, "ground_state": {"method": "r²SCAN+rVV10", "program": "dft", "energy_above_hull_meV_per_atom": 0, "band_gap_eV": 2.38, "magnetic_order": "none"}, "notes_on_the_results": {"notes": ["Spin–orbit coupling doesn't change the gap in r²SCAN on this structure, and so is taken not to change HSE06's."]}, "run_times": {"this_property": ["HSE06 single point with band energies (14 atoms, 75 k-points, bands at 4 k-points): 17 s on 16 vCPUs (AMD EPYC).", "r²SCAN single point, 2 runs (14 atoms): 8 s (75 k-points) and 14 s (200 k-points) on 4 vCPUs (AMD EPYC).", "r²SCAN single point with band energies, 2 runs (14 atoms, 75 k-points): 11 s (bands at 8 k-points) and 15 s (bands at 35 k-points) on 4 vCPUs (AMD EPYC).", "r²SCAN+SOC single point with band energies (14 atoms, 75 k-points, with a search for the band edges over many further k-points): 19 s on 16 vCPUs (AMD EPYC).", "Together these used 13 vCPU-minutes.", "Of these, the runs added for a study of the band edges with spin–orbit coupling (methods run: r²SCAN, r²SCAN+SOC) used 8.3 vCPU-minutes.", "A calculation may also rest on runs that weren't added for it."]}}